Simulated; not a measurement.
{"material": "amorphous Be₀.₇Ta₀.₃O₁.₄₅ on 4H-SiC", "family": "amorphous insulators on GaN and silicon carbide", "design": {"channel": "4H-SiC", "host": "Be", "guest": "Ta", "share": 0.3, "nitrogen": 0}, "what": "band alignment of amorphous Be₀.₇Ta₀.₃O₁.₄₅ on 4H-SiC(0001)", "method": "The line-up is the mean of 10 stacks in r²SCAN, and the insulator's edges are the median of 6 vibrating cells in dielectric-dependent PBE0. All were quenched with the learned potential PET-MAD. The channel's edges are HSE06's, with spin–orbit coupling. The code is our DFT code, but for the channel's lattice and spin–orbit shift and the permittivity, which are VASP's. The interfaces are abrupt, with no interlayer. A stack has a gap if r²SCAN gives it over 0.3 eV at its one k-point. The others are averaged in, and the barriers are unsound if they are the majority. The optical permittivity is from r²SCAN in VASP.", "check_against_measurements": {"summary": "Barriers for holes were compared with 18 photoemission values from three groups, mostly of simple oxides on GaN. A change of insulator within one group's values was 0.63 eV off, against 1.03 eV for predicting no change, but among the metal oxides alone it was hardly better than predicting no change. Barriers for electrons failed the same check (1.6 eV off, no better than no change), and oxynitrides, the interface's own dipole and the other properties are unchecked.", "properties": {"barrier for holes": {"bar": "missed, with an error in a change of 0.63 eV, where 0.5 was allowed and predicting no change gives 1.03", "least_change_taken_as_resolved": "0.65 eV"}}, "failed": {"barrier for electrons": "an error in a change of 1.63 eV, against a bar of 0.50 and 1.60 for predicting no change"}}, "known_limit": "Against 12 measured cases on GaN and SiC, ten of this method's conduction edges were within about 0.8 eV, as often high as low. MgO's was about 3 eV too low, and that of an oxide of Al and Ti 1.5 eV too high. So a change in the barrier for electrons between insulators was no better than predicting none.", "caveats": ["By our own rule, a cell is partly crystallised if its cations' strongest Bragg peak is over half a perfect crystal's. Glassy ones have 0.15 to 0.4 of it, and some lie between.", "The hybrid's gaps of these glasses can miss those of real films by about 2 eV either way. Silica's is 9.9 eV against a measured 8.9 (Afanas'ev and Stesmans, 2000), and MgO's barriers on GaN are 2.3 eV for holes and 0.1 for electrons, against a measured 1.2 and 2.8 (Supardan and colleagues, 2019)."], "percent_of_stacks_with_a_gap": 100.0, "channel_gap_ev": 3.137, "values": {"electron_barrier_ev": 0.692, "hole_barrier_ev": 2.676, "insulator_gap_ev": 6.505, "density_g_cm3": 4.986, "optical_permittivity": 3.233}, "standard_errors_of_sampling": {"electron_barrier_ev": 0.114, "hole_barrier_ev": 0.123, "insulator_gap_ev": 0.146, "density_g_cm3": 0.097, "optical_permittivity": 0.064}, "partly_crystallised_but_counted_with_the_rest": {"stacks": "0 of 10", "cells_of_the_glass": "0 of 6"}, "definitions": "The barrier for holes is the channel's valence edge less the insulator's, and that for electrons is the insulator's conduction edge less the channel's. By our own rule, the glass's valence edge passes over one filled level for every 20 anions, which in oxides usually puts it 0.2 to 0.7 eV under the highest, and with nitrogen can put it further. Its conduction edge passes over up to as many empty levels that are spread over fewer than ten atoms.", "run_times": ["r²SCAN and HSE06 on the channel's crystal in our DFT code (8 atoms): 8 s on 16 vCPUs (Intel Xeon).", "melt, quench and vibrations of the glass with PET-MAD, 6 runs (130 atoms): 1,464 to 1,588 s each on 4 vCPUs (Intel Xeon).", "r²SCAN relaxation of the glass in our DFT code, 6 runs (130 atoms): 190 to 604 s each on 16 vCPUs (AMD EPYC, Intel Xeon).", "levels of the glass in our DFT code, once with HSE06 and twice with dielectric-dependent PBE0, 6 runs (130 atoms): 199 to 455 s each on 16 vCPUs (AMD EPYC, Intel Xeon).", "melt and quench of the insulator on the channel with PET-MAD, 10 runs (295 atoms): 1,295 to 3,525 s each on 16 vCPUs (AMD EPYC, Intel Xeon).", "r²SCAN relaxation of the stack in our DFT code, 10 runs (391 atoms): 182 to 538 s each on 16 vCPUs (AMD EPYC, Intel Xeon)."]}